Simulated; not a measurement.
{"series": "AlN with 6 In on cation sites and 6 X on cation sites, in a cell of 48 formula units, stress-free", "what_changes": "the element X", "about": "These values are gathered from the members' own records, and the series may have further members that aren't given here. A pair of members is compared in the methods that have both. The methods disagree on it if two put it in opposite orders, each by more than any stated margin, and it's otherwise too close to tell if one is within that margin. Signs are counted likewise. A percentage is null where the mean size is within the margin. Agreement between methods doesn't show that they're right.", "quantities": [{"quantity": "the rock salt phase's energy over the wurtzite phase's, in meV per formula unit", "methods_and_checks": ["DFT, from structures that the learned potential PET-MAD proposed. Each semilocal functional has its own relaxations, and any other method is a single point on those of r²SCAN+rVV10. Rock salt's cations are always quasi-random. The nearest checks against measurements follow, for r²SCAN+rVV10. The dopant's share past which rock salt is lower than wurtzite, against where it first appears in films: 33% off on 4 values (mark 25%). This missed our marks. It's 49% against 35 to 40% in AlScN, 37% against 58% in ZnMgO, and 19% against 30% in AlCrN."], "members": [{"member": "Y", "r²SCAN+rVV10": 403.2, "r²SCAN": 446.2, "PBEsol": 317.0, "LDA": 312.4, "HSE06": 412.3}, {"member": "La", "note": "No value, as the rock salt phase distorted past our own limit of 0.40 Å rms."}, {"member": "Gd", "r²SCAN+rVV10": 444.5, "r²SCAN": 486.1, "PBEsol": 355.7, "LDA": 352.9, "HSE06": 456.5}], "agreement": {"margin": 2.0, "all methods": {"on_each_member's_sign": {"agree": 2, "disagree": 0}, "on_each_pair's_order": {"agree": 1, "disagree": 0}}, "r²SCAN against r²SCAN+rVV10": {"on_each_member's_sign": {"agree": 2, "disagree": 0}, "on_each_pair's_order": {"agree": 1, "disagree": 0}, "mean_difference": 42.3, "mean_absolute_difference_as_percent_of_the_mean_size": 10.0, "mean_absolute_difference_in_changes_between_members_as_percent_of_their_mean_size": 3.4}, "PBEsol against r²SCAN+rVV10": {"on_each_member's_sign": {"agree": 2, "disagree": 0}, "on_each_pair's_order": {"agree": 1, "disagree": 0}, "mean_difference": -87.5, "mean_absolute_difference_as_percent_of_the_mean_size": 20.6, "mean_absolute_difference_in_changes_between_members_as_percent_of_their_mean_size": 6.3}, "LDA against r²SCAN+rVV10": {"on_each_member's_sign": {"agree": 2, "disagree": 0}, "on_each_pair's_order": {"agree": 1, "disagree": 0}, "mean_difference": -91.2, "mean_absolute_difference_as_percent_of_the_mean_size": 21.5, "mean_absolute_difference_in_changes_between_members_as_percent_of_their_mean_size": 1.9}, "HSE06 against r²SCAN+rVV10": {"on_each_member's_sign": {"agree": 2, "disagree": 0}, "on_each_pair's_order": {"agree": 1, "disagree": 0}, "mean_difference": 10.6, "mean_absolute_difference_as_percent_of_the_mean_size": 2.5, "mean_absolute_difference_in_changes_between_members_as_percent_of_their_mean_size": 7.0}}}, {"quantity": "the wurtzite phase's gap, in eV", "methods_and_checks": ["DFT, from structures that the learned potential PET-MAD proposed. Each semilocal functional has its own relaxations, and any other method is a single point on those of r²SCAN+rVV10. The gap counts a defect's level. The nearest checks against measurements follow. The HSE06 gap, against AlScN, AlBN, AlYN and ZnMgO films: 12% off on 13 values (mark 10%); the changes are 39% off; 7 of 8 go the right way. This missed our marks."], "members": [{"member": "Y", "r²SCAN+rVV10": 3.1, "r²SCAN": 3.11, "PBEsol": 2.58, "LDA": 2.75, "HSE06": 3.88}, {"member": "La", "r²SCAN+rVV10": 2.51, "r²SCAN": 2.53, "PBEsol": 2.02, "LDA": 2.14, "HSE06": 3.31}, {"member": "Gd", "r²SCAN+rVV10": 3.02, "r²SCAN": 3.03, "PBEsol": 2.5, "LDA": 2.67, "HSE06": 3.79}], "agreement": {"margin": 0.03, "all methods": {"on_each_member's_sign": {"agree": 3, "disagree": 0}, "on_each_pair's_order": {"agree": 3, "disagree": 0}}, "r²SCAN against r²SCAN+rVV10": {"on_each_member's_sign": {"agree": 3, "disagree": 0}, "on_each_pair's_order": {"agree": 3, "disagree": 0}, "mean_difference": 0.0133, "mean_absolute_difference_as_percent_of_the_mean_size": 0.5, "mean_absolute_difference_in_changes_between_members_as_percent_of_their_mean_size": 1.7}, "PBEsol against r²SCAN+rVV10": {"on_each_member's_sign": {"agree": 3, "disagree": 0}, "on_each_pair's_order": {"agree": 3, "disagree": 0}, "mean_difference": -0.51, "mean_absolute_difference_as_percent_of_the_mean_size": 17.7, "mean_absolute_difference_in_changes_between_members_as_percent_of_their_mean_size": 5.1}, "LDA against r²SCAN+rVV10": {"on_each_member's_sign": {"agree": 3, "disagree": 0}, "on_each_pair's_order": {"agree": 3, "disagree": 0}, "mean_difference": -0.357, "mean_absolute_difference_as_percent_of_the_mean_size": 12.4, "mean_absolute_difference_in_changes_between_members_as_percent_of_their_mean_size": 3.4}, "HSE06 against r²SCAN+rVV10": {"on_each_member's_sign": {"agree": 3, "disagree": 0}, "on_each_pair's_order": {"agree": 3, "disagree": 0}, "mean_difference": 0.783, "mean_absolute_difference_as_percent_of_the_mean_size": 27.2, "mean_absolute_difference_in_changes_between_members_as_percent_of_their_mean_size": 5.1}}}, {"quantity": "the barrier to uniform reversal by the layered hexagonal structure, in meV per formula unit", "methods_and_checks": ["DFT, from structures that the learned potential PET-MAD proposed. Each semilocal functional has its own relaxations, and any other method is a single point on those of r²SCAN+rVV10. A barrier is its top over the starting state, so it leaves out the larger climb from any lower structure on the way. Barriers have no measured values. The nearest checks against measurements follow, for r²SCAN+rVV10. The steepest slope of a uniform reversal's energy against its polarisation, in stress-free cells, against alloy films' coercive fields: 4.0 times as large on 9 values (mark 50%). This missed our marks. In clamped AlScN it's 6 times. Films switch by nuclei and moving walls. That slope's relative changes, against those of coercive fields: the changes are 39% off; 12 of 14 go the right way. This met our marks."], "members": [{"member": "Y", "r²SCAN+rVV10": 254.6, "r²SCAN": 263.5, "PBEsol": 215.7, "LDA": 217.5, "HSE06": 252.5}, {"member": "La", "r²SCAN+rVV10": 306.0, "r²SCAN": 310.7, "PBEsol": 265.7, "LDA": 272.2, "HSE06": 303.0}, {"member": "Gd", "r²SCAN+rVV10": 273.5, "r²SCAN": 281.9, "PBEsol": 233.3, "LDA": 236.0, "HSE06": 272.3}], "agreement": {"margin": 2.0, "all methods": {"on_each_member's_sign": {"agree": 3, "disagree": 0}, "on_each_pair's_order": {"agree": 3, "disagree": 0}}, "r²SCAN against r²SCAN+rVV10": {"on_each_member's_sign": {"agree": 3, "disagree": 0}, "on_each_pair's_order": {"agree": 3, "disagree": 0}, "mean_difference": 7.33, "mean_absolute_difference_as_percent_of_the_mean_size": 2.6, "mean_absolute_difference_in_changes_between_members_as_percent_of_their_mean_size": 8.2}, "PBEsol against r²SCAN+rVV10": {"on_each_member's_sign": {"agree": 3, "disagree": 0}, "on_each_pair's_order": {"agree": 3, "disagree": 0}, "mean_difference": -39.8, "mean_absolute_difference_as_percent_of_the_mean_size": 14.3, "mean_absolute_difference_in_changes_between_members_as_percent_of_their_mean_size": 2.7}, "LDA against r²SCAN+rVV10": {"on_each_member's_sign": {"agree": 3, "disagree": 0}, "on_each_pair's_order": {"agree": 3, "disagree": 0}, "mean_difference": -36.1, "mean_absolute_difference_as_percent_of_the_mean_size": 13.0, "mean_absolute_difference_in_changes_between_members_as_percent_of_their_mean_size": 7.2}, "HSE06 against r²SCAN+rVV10": {"on_each_member's_sign": {"agree": 3, "disagree": 0}, "on_each_pair's_order": {"agree": 3, "disagree": 0}, "mean_difference": -2.1, "mean_absolute_difference_as_percent_of_the_mean_size": 0.8, "mean_absolute_difference_in_changes_between_members_as_percent_of_their_mean_size": 3.5}}}, {"quantity": "the barrier on the lowest free path found, in meV per formula unit", "methods_and_checks": ["DFT, from structures that the learned potential PET-MAD proposed. Each semilocal functional has its own relaxations, and any other method is a single point on those of r²SCAN+rVV10. A barrier is its top over the starting state, so it leaves out the larger climb from any lower structure on the way. On a free path the rows of atoms needn't reverse in step, so its barrier depends on the cell's size. The main method is r²SCAN+rVV10. The other methods have only the saddle that is highest in the main one. Barriers have no measured values. The nearest checks against measurements follow, for r²SCAN+rVV10. The steepest slope of a uniform reversal's energy against its polarisation, in stress-free cells, against alloy films' coercive fields: 4.0 times as large on 9 values (mark 50%). This missed our marks. In clamped AlScN it's 6 times. Films switch by nuclei and moving walls. That slope's relative changes, against those of coercive fields: the changes are 39% off; 12 of 14 go the right way. This met our marks."], "members": [{"member": "Y", "r²SCAN+rVV10": 78.2, "r²SCAN": 72.6, "PBEsol": 76.9, "LDA": 81.6, "HSE06": 71.5}, {"member": "La", "r²SCAN+rVV10": 46.7, "r²SCAN": 40.1, "PBEsol": 50.2, "LDA": 54.9, "HSE06": 39.3}, {"member": "Gd", "r²SCAN+rVV10": 75.3, "r²SCAN": 69.1, "PBEsol": 74.0, "LDA": 79.0, "HSE06": 67.0}], "agreement": {"margin": 2.0, "all methods": {"on_each_member's_sign": {"agree": 3, "disagree": 0}, "on_each_pair's_order": {"agree": 3, "disagree": 0}}, "r²SCAN against r²SCAN+rVV10": {"on_each_member's_sign": {"agree": 3, "disagree": 0}, "on_each_pair's_order": {"agree": 3, "disagree": 0}, "mean_difference": -6.13, "mean_absolute_difference_as_percent_of_the_mean_size": 9.2, "mean_absolute_difference_in_changes_between_members_as_percent_of_their_mean_size": 3.2}, "PBEsol against r²SCAN+rVV10": {"on_each_member's_sign": {"agree": 3, "disagree": 0}, "on_each_pair's_order": {"agree": 3, "disagree": 0}, "mean_difference": 0.3, "mean_absolute_difference_as_percent_of_the_mean_size": 3.0, "mean_absolute_difference_in_changes_between_members_as_percent_of_their_mean_size": 15.2}, "LDA against r²SCAN+rVV10": {"on_each_member's_sign": {"agree": 3, "disagree": 0}, "on_each_pair's_order": {"agree": 3, "disagree": 0}, "mean_difference": 5.1, "mean_absolute_difference_as_percent_of_the_mean_size": 7.6, "mean_absolute_difference_in_changes_between_members_as_percent_of_their_mean_size": 15.2}, "HSE06 against r²SCAN+rVV10": {"on_each_member's_sign": {"agree": 3, "disagree": 0}, "on_each_pair's_order": {"agree": 3, "disagree": 0}, "mean_difference": -7.47, "mean_absolute_difference_as_percent_of_the_mean_size": 11.2, "mean_absolute_difference_in_changes_between_members_as_percent_of_their_mean_size": 5.1}}}, {"quantity": "the polarisation that reverses by the layered hexagonal structure, in μC/cm²", "methods_and_checks": ["DFT, from structures that the learned potential PET-MAD proposed. Each semilocal functional has its own relaxations, and any other method is a single point on those of r²SCAN+rVV10. The nearest checks against measurements follow, for r²SCAN+rVV10. The polarisation, against the remanent one of AlScN, AlBN, AlYN, AlGdN, GaScN and ZnMgO films: 7% off on 15 values (mark 10%); the changes are 37% off; 6 of 6 go the right way. This met our marks."], "members": [{"member": "Y", "r²SCAN+rVV10": 120.9, "r²SCAN": 120.7, "PBEsol": 120.4, "LDA": 122.4}, {"member": "La", "r²SCAN+rVV10": 121.0, "r²SCAN": 120.7, "PBEsol": 120.5, "LDA": 122.5}, {"member": "Gd", "r²SCAN+rVV10": 121.4, "r²SCAN": 121.2, "PBEsol": 121.0, "LDA": 123.0}], "agreement": {"margin": 0.3, "all methods": {"on_each_member's_sign": {"agree": 3, "disagree": 0}, "on_each_pair's_order": {"agree": 2, "disagree": 0, "too_close_to_tell": 1}}, "r²SCAN against r²SCAN+rVV10": {"on_each_member's_sign": {"agree": 3, "disagree": 0}, "on_each_pair's_order": {"agree": 2, "disagree": 0, "too_close_to_tell": 1}, "mean_difference": -0.233, "mean_absolute_difference_as_percent_of_the_mean_size": 0.2, "mean_absolute_difference_in_changes_between_members_as_percent_of_their_mean_size": 20.0}, "PBEsol against r²SCAN+rVV10": {"on_each_member's_sign": {"agree": 3, "disagree": 0}, "on_each_pair's_order": {"agree": 2, "disagree": 0, "too_close_to_tell": 1}, "mean_difference": -0.467, "mean_absolute_difference_as_percent_of_the_mean_size": 0.4, "mean_absolute_difference_in_changes_between_members_as_percent_of_their_mean_size": 20.0}, "LDA against r²SCAN+rVV10": {"on_each_member's_sign": {"agree": 3, "disagree": 0}, "on_each_pair's_order": {"agree": 2, "disagree": 0, "too_close_to_tell": 1}, "mean_difference": 1.53, "mean_absolute_difference_as_percent_of_the_mean_size": 1.3, "mean_absolute_difference_in_changes_between_members_as_percent_of_their_mean_size": 20.0}}}]}